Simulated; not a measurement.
{"fragment": "Al(Me-amd)I2", "formula": "AlC4H9N2I2", "abbreviations": {"Me-amd": "N,N'-dimethylacetamidinate, C4H9N2"}, "face": "θ-CuAl₂(001)", "about": "Part of a network of reactions for the thermal atomic layer deposition of CuAl2 on itself. The slab was cut from the crystal at rev-vdW-DF2's lattice (a = 6.044, c = 4.870 Å), and is 7.1 Å thick, with its lowest 55% of atoms held and Al outermost. In rev-vdW-DF2 it had the lowest surface energy of 29 endings of 9 low-index faces that aren't polar, each in its smallest cell, at chemical potentials midway between those of the film's equilibria with its two neighbouring solids. In rev-vdW-DF2's tests of this slab with Cl, CO and an adatom, a finer k-mesh than the energies' moved an energy of adsorption by up to 0.07 eV (5.8%), a wider cell (where the site was the same) by 0.02 eV (1.8%), and more held layers by 0.10 eV (8.0%), where the percentages are of those energies' mean size. The film is taken to be this form of the crystal, though it may grow in another, or be amorphous.", "method": "Plane-wave PAW DFT. rev-vdW-DF2 made the structures and vibrations, from starts that learned potentials proposed, and r²SCAN+rVV10, optB88-vdW and RPBE are single points on those structures. optB88-vdW is close kin to rev-vdW-DF2, so their agreement shows little, and RPBE has no dispersion, so it binds large fragments too weakly. A star marks what is adsorbed. Each fragment is alone in its cell on a clean face, where a film that grows is crowded and rough. Energies are electronic, with no zero-point energy unless they say so. The slab is Al64Cu24, with its lowest 48 atoms held, in a cell of 1.46 nm² by 25 Å, with a dipole correction. Its k-mesh is 3×3 for structures and 3×3 for energies, which are extrapolated from a Gaussian smearing of 0.2 eV. Each energy had a search for lower electronic states. rev-vdW-DF2's also tested for a magnet, and the other methods have spin only where it found one. Free molecules and solids were relaxed in rev-vdW-DF2 too, in cells and meshes of their own, and each method has one cutoff for them and the slab. Atoms count as bonded within 1.22 times the sum of their covalent radii plus 0.1 Å, and hollows of different stacking aren't told apart. Wavenumbers are with the slab held still, so by the reduced mass the stretch of a bond to one of its atoms is too low, by up to about half where that atom is much the lighter.", "search": "The learned potential PET-MAD relaxed 112 starts, which were made by docking it at random sites. It then tried 96 changes to the lowest. Another learned potential relaxed 144 more starts. DFT relaxed 4 of the proposed structures.", "known_errors": ["Against 9 binding energies of H, O and small molecules on Ru, Rh and Ir, derived from measurements, the mean absolute error was 0.33 eV (29% of the mean size) in rev-vdW-DF2, 0.49 (43%) in r²SCAN+rVV10, 0.33 (29%) in optB88-vdW and 0.29 (25%) in RPBE. In rev-vdW-DF2, all of them were too strong. RPBE's error is mostly that of NH₃ and two alkanes, which it binds too weakly or not at all. In rev-vdW-DF2, 7 differences between them of over 0.2 eV (0.61 on average) were 25% off, and 100% had the right sign. So rev-vdW-DF2 missed our pass mark (0.2 eV and 25%, with differences under 50% off and 85% right in sign). Trends between faces are barely tested. No measured case had a halogen, a precursor or a large ligand, or was on Mo or a compound.", "In all 26 whole reactions that were checked against tabulated enthalpies (of metal halides, carbonyls and RuO₄), all four methods put the way from the gaseous precursor to the film too far uphill, by a mean 1.6 to 1.9 eV a molecule (47% to 57% of the mean size). Their spread doesn't show this error, and how it's shared among the steps is unknown.", "A random 75 early fragments were searched again, about three times as hard and from another seed. In rev-vdW-DF2 that found a state over 0.1 eV lower (3% of a mean formation energy) in 6 of them, by at most 0.8 eV. The larger ones among them had had about 50 to 65 starts on PET-MAD, where later ones have 112."], "first_starts_that_became_something_else_on_PET-MAD": {"Al(Me-amd)I* + I*": 24, "Al(Me-amd)* + 2 I*": 3}, "adsorption_energy_eV": {"reaction": "Al(Me-amd)I2(g) → Al(Me-amd)I2*", "rev-vdW-DF2": -2.11, "r²SCAN+rVV10": -2.31, "optB88-vdW": -2.15, "RPBE": -0.05, "range": "2.26 eV, 137% of their mean size (0.20 eV without RPBE)", "signs": "agree"}, "formation_energy_eV": {"reaction": "Al(solid) + 4 CH4(g) + 2 NH3(g) + 2 HI(g) → Al(Me-amd)I2* + 7.5 H2(g)", "rev-vdW-DF2": -0.92, "r²SCAN+rVV10": -0.69, "optB88-vdW": -1.28, "RPBE": 2.17, "range": "3.45 eV, 273% of their mean size (0.59 eV without RPBE)", "signs": "differ, but only by RPBE's"}, "desorption": {"about": "Whole, by detailed balance with an ideal gas, assuming that every collision sticks with no barrier, on 15 sites a nm². It may react sooner. The adsorbate's atoms vibrate harmonically on a rigid slab, with imaginary modes and those under 50 cm⁻¹ raised to that, which understates the entropy of what is loosely bound.", "°C": [200, 300, 400], "rev-vdW-DF2_zero_point_change_on_adsorbing_eV": 0.01, "free_energy_of_adsorption_at_10_Pa_eV": {"rev-vdW-DF2": [-0.38, -0.02, 0.33], "r²SCAN+rVV10": [-0.59, -0.23, 0.13], "optB88-vdW": [-0.42, -0.07, 0.29]}, "log10_rate_constant_per_s": {"rev-vdW-DF2": [-0.4, 3.4, 6.1], "r²SCAN+rVV10": [-2.6, 1.6, 4.5], "optB88-vdW": [-0.9, 3.0, 5.7], "range": [2.2, 1.8, 1.6]}, "unbound_at_this_structure_or_too_weakly_bound_for_a_rate_in": ["RPBE"]}, "in_rev-vdW-DF2": {"bonded": "Al to 4 Al and 1 Cu; N to 1 Al (×2); C to 1 Al; I to 1 Al (×2)", "bonds_to_the_slab_Å": {"Al1–Cu(s)": [2.61], "Al1–Al(s)": [2.82, 2.87, 3.08, 3.12], "N6–Al(s)": [2.0], "C7–Al(s)": [2.14], "N12–Al(s)": [1.93], "I17–Al(s)": [2.88], "I18–Al(s)": [2.85]}, "own_bonds_Å": {"Al1–N6": 1.98, "C2–N6": 1.47, "N6–C7": 1.51, "C7–C8": 1.52, "Al1–N12": 2.0, "C7–N12": 1.53, "N12–C13": 1.48, "Al1–I17": 2.74, "Al1–I18": 2.84}, "bader_charge_e": -1.83, "bader_charges_e": {"Al1": 1.97, "C2": 0.3, "N6": -1.49, "C7": -0.06, "C8": 0.02, "N12": -1.5, "C13": 0.31, "I17": -0.72, "I18": -0.71}, "work_function_eV": {"clean": 4.06, "with_it": 3.83}, "d_band_centre_of_the_bonded_atoms_when_clean_eV": -3.8, "largest_move_of_a_slab_atom_Å": 0.37, "wavenumbers_cm-1": "30 43 51 76 81 89 121 140 147 152 204 210 230 233 257 305 332 355 356 365 390 412 511 539 657 729 752 999 1021 1057 1075 1082 1094 1100 1133 1171 1351 1393 1399 1417 1420 1433 1439 1451 1455 2901 2903 2917 2974 2976 2993 3009 3011 3011", "poses_and_their_eV_above_it_on_the_structures_mesh": [["Al to 4 Al and 1 Cu; N to 1 Al (×2); C to 1 Al; I to 1 Al (×2)", 0.0], ["Al to 2 Al; N to 1 Al (×2); C to 1 Al; I to 1 Al", 0.05], ["N to 1 Al (×2); C to 1 Al; I to 1 Al", 0.19], ["N to 1 Al (×2); C to 1 Al; I to 1 Al", 0.2]], "structure_Å": "Al1 0.00 0.00 1.83; C2 1.55 2.53 2.87; H3 0.65 3.16 2.82; H4 2.42 3.15 2.60; H5 1.66 2.18 3.91; N6 1.39 1.41 1.92; C7 2.54 0.43 1.82; C8 3.55 0.55 2.96; H9 4.05 1.53 2.93; H10 4.33 -0.21 2.85; H11 3.09 0.43 3.96; N12 1.79 -0.90 1.83; C13 2.23 -1.94 2.78; H14 1.58 -2.82 2.65; H15 2.15 -1.61 3.83; H16 3.27 -2.25 2.58; I17 -1.42 -2.05 2.99; I18 -1.99 1.72 2.92; Cu(s) -0.32 -0.09 -0.75; Al(s) 0.82 2.09 0.13; Al(s) 1.66 -1.41 -0.02; Al(s) -2.45 0.94 0.21; Al(s) -1.27 -2.28 0.12; Al(s) 3.61 0.79 0.00"}, "run_times": ["a search for a fragment's poses with the learned potential PET-MAD (106 atoms): 678 s on 16 vCPUs (AMD EPYC).", "relaxations with a learned potential, and not DFT (106 atoms): 27 s on one shared H100.", "rev-vdW-DF2 relaxation of a slab, 5 runs (88 to 106 atoms): 45 to 268 s each on 16 vCPUs (AMD EPYC).", "rev-vdW-DF2 single point on a slab, with a search for lower electronic states, 4 runs (88 to 106 atoms): 29 to 400 s each on 16 vCPUs (AMD EPYC).", "r²SCAN+rVV10 single point on a slab, with a search for lower electronic states, 2 runs (88 to 106 atoms): 112 to 249 s each on 16 vCPUs (AMD EPYC).", "optB88-vdW single point on a slab, with a search for lower electronic states, 2 runs (88 to 106 atoms): 32 to 79 s each on 16 vCPUs (AMD EPYC).", "RPBE single point on a slab, with a search for lower electronic states, 2 runs (88 to 106 atoms): 34 to 51 s each on 16 vCPUs (AMD EPYC).", "rev-vdW-DF2 force constants of an adsorbate by finite differences in the DFT code, 3 runs (106 atoms): 1,353 to 1,451 s each on 16 vCPUs (AMD EPYC)."]}